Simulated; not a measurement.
{"formula": "YCo3Cu2", "space_group": "P6/mmm", "property": "magnetocrystalline anisotropy and orbital moments", "method": {"name": "r²SCAN with spin–orbit coupling, in the projected form, by second variation, summed by tetrahedra, without the spins' canting", "program": "dft", "known_error": "On 20 ferromagnetic metals in our tests, given their measured structures and orders, it had the measured easy direction for 16 and the anisotropy constant within a factor of two for 10, but another order can reverse its sign. r²SCAN has no unique form for spins that can tilt. On 60 random magnets with small cells, in the DFT code but with smearing, older PAW data and coarser k-meshes, the spin–orbit part in its multicollinear form, which we trust less, differed from the projected form's by a median of 21%, and had the other sign for 6."}, "notes": ["The anisotropy is for 0 K, and includes the dipolar energy. We haven't tested the orbital moments against measurements.", "The remaining notes are on the crystal's structure and ground state.", "r²SCAN puts the magnetic metals Cr, Fe and Co too low in energy beside many of their compounds, so one that has been made can seem unstable, most of all where that element is among its competing phases.", "r²SCAN can give a metal moments that are too large, or that the real one lacks, and can choose the wrong order."], "values": {"anisotropy_constant_MJ_per_m3": -0.0084, "anisotropy_energy_meV_per_magnetic_atom": -0.0015, "easy_plane_at_right_angles_to": "c", "direction_is_clear_of_the_k_point_error": false, "orbital_moments_μB": {"spins along c": {"Co": 0.07}, "spins along a": {"Co": 0.069}}}, "structure": {"cell": {"a": 4.872, "c": 4.11}, "sites": [["Y", "1a", 0, 0, 0], ["Co", "3g", 0.5, 0, 0.5], ["Cu", "2c", "1/3", "2/3", 0]], "relaxed_in": "r²SCAN", "starting_structure": "a calculated one from the Alexandria database"}, "ground_state": {"method": "r²SCAN", "program": "dft", "energy_above_hull_meV_per_atom": 43, "magnetic_order": "antiferromagnetic"}, "notes_on_the_results": {"notes": ["In the calculated order, spins are parallel out to 2.44 Å, and opposed in all of the Co–Co pairs at 4.11 Å and in none at 4.22 Å. The real crystal's pattern can be another.", "Spin–orbit coupling is added to the collinear state by second variation. In r²SCAN the spin moments within atomic spheres are Co ±1.74 μB.", "The spins come out lying in the plane at right angles to c. Along c they cost 0.0015 meV per magnetic atom more, so K = −0.0084 MJ/m³, to within about 0.0121 from the k-points and how they are summed. K is too near its error, so which direction is easier isn't settled.", "In meV per magnetic atom, the energy along a less that along c is made of +0.049 from spin–orbit coupling in second variation with smearing, +0.004 from removing the smearing and −0.055 from the dipolar fields between the atoms (without a sample's shape). Half the change in each element's spin–orbit energy is Y +0.007, Co +0.001, Cu +0.041. That splits what two elements cause together equally between them, and would add up to the first part if second order were exact.", "Orbital moments are means over a site's atoms, projected on orthogonalised (Löwdin) atomic orbitals, in second variation, and positive where parallel to the atom's spin.", "The dipolar part is summed over the spin density of the run without spin–orbit coupling. It leaves out each atom's field on itself, taking an atom to be all the points that lie nearest to it. With touching spheres as the atoms, it would be −0.054 meV per magnetic atom, in place of −0.055.", "In its projected form, r²SCAN sees the spin density only along the direction that is being tested, so a tilt of the spins away from that direction has no exchange field. Symmetry lets the spins cant when they lie along some of these directions. The projected form leaves out the energy of that canting, which can exceed the whole anisotropy, and reverse its sign.", "The finest k-mesh has 2,560 points. The directions' energies are summed on it by tetrahedra, which have no smearing but converge more slowly with the k-mesh. The density, the spin and orbital moments and the elements' shares have a Gaussian smearing of 0.1 eV. The PAW data and the cutoff, of 561 eV, are the defaults of the DFT code."]}, "run_times": {"this_property": ["r²SCAN single point (12 atoms, 320 k-points, spin-polarised): 36 s on 4 vCPUs (Intel Xeon).", "NumPy and SciPy, dipolar sum over the spin density: 8 s on 4 vCPUs (Intel Xeon).", "r²SCAN single point with force-theorem magnetic anisotropy, continued from the converged state (12 atoms, 320 k-points, 2,560-point k-mesh for the non-self-consistent bands, spin-polarised): 5.7 min on 4 vCPUs (Intel Xeon).", "Together these used 26 vCPU-minutes."]}}